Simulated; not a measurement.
{"formula": "CdF4", "space_group": "C2/m", "property": "orbital make-up of the electronic states", "method": {"name": "r²SCAN+rVV10, with Löwdin's projections of the states", "program": "our DFT code", "known_error": "In our tests on 61 crystals, our DFT code and VASP agreed within 0.05 eV on a centre and 1 point on a share nine times in ten, but another choice of orbitals often changes a share by 10 to 60% of itself, and typically moves a centre by 0.1 eV, or by 0.3 for an early metal's d and 0.7 for a metal's p."}, "notes": ["Our DFT code projects the states on free atoms' orbitals, made orthogonal by Löwdin's method, and our own script averages over energy, so counts and shares are approximate.", "A shell's centre is the mean energy of the middle 80% of its filled states, over all its element's atoms, and its marks are the means around their 10% and 90% points. Its count includes its share of the bonds, so a formally empty shell has one too.", "What a shell has below the lowest energy that is counted, as in the 2s bands of N, O and F, is left out, so its count can be short.", "In our tests against measurement (in arXiv:1505.05245 and arXiv:2007.11150), r²SCAN put the d states of Zn and Cd 1.6 to 3.2 eV too high.", "Energies are from the valence-band top, and states are counted down to −12 eV, or −17 for Cd 4d. A shell may have gaps between its marks, so its centre is a mean and needn't be a level. Weight in a distant band can pull a mark far out, and the centre too.", "The shares of the highest filled and the lowest empty state are means over any states that are degenerate with them. Those within 0.3 eV can differ, since a flatter band nearby can outweigh that state.", "The rest of the states lies in shells that aren't named, such as most elements' outer s, or in no orbital, as between the atoms. Most metals' empty p shells aren't projected on, so their neighbours' counts and shares take in part of that weight.", "The remaining notes are on the crystal's structure and ground state.", "The gap of a halide in r²SCAN+rVV10 is typically 25 to 35% too narrow, by our tests."], "values": {"filled_shells": {"Cd 4d": {"electrons_per_atom": 9.9, "centre_eV": -4.74, "lower_mark_eV": -5.4, "upper_mark_eV": -2.6}, "F 2p": {"electrons_per_atom": 5.3, "centre_eV": -2.36, "lower_mark_eV": -5.9, "upper_mark_eV": -0.4}}, "shares_within_0.3_eV_of_the_valence_band_top_percent": {"F 2p": 82, "Cd 4d": 18, "the rest": 1}, "shares_within_0.3_eV_of_the_conduction_band_bottom_percent": {"F 2p": 94, "the rest": 6}, "shares_of_the_highest_filled_state_percent": {"F 2p": 83, "Cd 4d": 17}, "shares_of_the_lowest_empty_state_percent": {"F 2p": 81, "the rest": 19}}, "structure": {"cell": {"a": 6.274, "b": 3.522, "c": 6.404, "beta": 111.97}, "sites": [["Cd", "2a", 0, 0, 0], ["F", "4i", 0.2733, 0, 0.8475], ["F", "4i", 0.4307, 0, 0.5658]], "relaxed_in": "r²SCAN+rVV10", "starting_structure": "a calculated one from the Alexandria database"}, "ground_state": {"method": "r²SCAN+rVV10", "program": "our DFT code", "energy_above_hull_meV_per_atom": 79, "magnetic_order": "none"}, "run_times": {"this_property": ["Our DFT code, r²SCAN+rVV10 single point with density of states (5 atoms, 8×8×8 k-mesh, 18×18×18 k-mesh for the density of states): 17 s on 16 vCPUs (Intel Xeon)."]}}